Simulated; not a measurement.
{"formula": "Ba2ZnSbN", "space_group": "P2_1/m", "property": "infrared spectrum", "method": {"name": "r²SCAN+rVV10, from the harmonic vibrations at Γ and the Born charges, with the response to a field in r²SCAN", "program": "dft", "known_error": "In our tests of r²SCAN on 200 measured infrared and Raman lines of 41 crystals, half of the frequencies were within 1.6% and nine in ten within 7%, soft ones worst, but no intensity was compared with a measurement."}, "notes": ["By symmetry, the optical modes are 10Ag + 5Bg, seen in Raman spectra alone; and 4Au + 8Bu, seen in infrared spectra alone.", "Only a few kinds of bond are examined in naming a mode's motion, so it may also stretch others.", "The lines are at their harmonic, transverse frequencies. Stability away from Γ wasn't calculated. Intensities are areas, averaged over directions and for a mole of the formula as it's written. A relative one has the largest as 100, and is null where symmetry forbids the line. Brackets give the direction of the field that is absorbed. Only the main shares of the kinetic energy are given.", "The values leave out spin–orbit coupling.", "The remaining notes are on the crystal's structure and ground state.", "Without spin–orbit coupling, a narrow gap in r²SCAN+rVV10 of a compound of Sb, Te, Hg or Tl can be too wide as well as too narrow."], "values": {"infrared_active_lines": 12, "strongest_line_cm-1": 556, "its_intensity_km_per_mol": 1485, "total_intensity_km_per_mol": 3813, "highest_polar_longitudinal_frequency_cm-1": 614, "lines": [{"frequency_cm-1": 51, "symmetry": "Ag", "relative_intensity": null, "raman_active": true, "kinetic_energy": "Ba 52%, Sb 28%, Zn 20%"}, {"frequency_cm-1": 60, "symmetry": "Bg", "relative_intensity": null, "raman_active": true, "kinetic_energy": "Ba 86%"}, {"frequency_cm-1": 64, "symmetry": "Ag", "relative_intensity": null, "raman_active": true, "kinetic_energy": "Sb 47%, Ba 46%"}, {"frequency_cm-1": 65, "symmetry": "Au (∥ b)", "relative_intensity": 0, "raman_active": false, "kinetic_energy": "Ba 99%"}, {"frequency_cm-1": 75, "symmetry": "Bg", "relative_intensity": null, "raman_active": true, "kinetic_energy": "Ba 51%, Sb 31%, Zn 18%"}, {"frequency_cm-1": 75, "symmetry": "Bu (⊥ b)", "relative_intensity": 0, "raman_active": false, "kinetic_energy": "Ba 90%"}, {"frequency_cm-1": 79, "symmetry": "Ag", "relative_intensity": null, "raman_active": true, "kinetic_energy": "Ba 60%, Sb 28%"}, {"frequency_cm-1": 82, "symmetry": "Bg", "relative_intensity": null, "raman_active": true, "kinetic_energy": "Ba 61%, Sb 34%"}, {"frequency_cm-1": 84, "symmetry": "Au (∥ b)", "relative_intensity": 15, "raman_active": false, "kinetic_energy": "Sb 44%, Ba 42%"}, {"frequency_cm-1": 89, "symmetry": "Bu (⊥ b)", "relative_intensity": 8, "raman_active": false, "kinetic_energy": "Sb 69%, Ba 30%"}, {"frequency_cm-1": 94, "symmetry": "Ag", "relative_intensity": null, "raman_active": true, "kinetic_energy": "Ba 62%, Sb 35%"}, {"frequency_cm-1": 105, "symmetry": "Bu (⊥ b)", "relative_intensity": 11, "raman_active": false, "kinetic_energy": "Ba 45%, Sb 43%"}, {"frequency_cm-1": 111, "symmetry": "Ag", "relative_intensity": null, "raman_active": true, "kinetic_energy": "Ba 54%, Sb 34%"}, {"frequency_cm-1": 113, "symmetry": "Bu (⊥ b)", "relative_intensity": 4, "raman_active": false, "kinetic_energy": "Ba 49%, Zn 32%, Sb 17%"}, {"frequency_cm-1": 118, "symmetry": "Ag", "relative_intensity": null, "raman_active": true, "kinetic_energy": "Ba 57%, Zn 38%"}, {"frequency_cm-1": 129, "symmetry": "Bu (⊥ b)", "relative_intensity": 0, "raman_active": false, "kinetic_energy": "Ba 60%, Zn 37%"}, {"frequency_cm-1": 132, "symmetry": "Ag", "relative_intensity": null, "raman_active": true, "kinetic_energy": "Ba 62%, Zn 32%"}, {"frequency_cm-1": 174, "symmetry": "Bg", "relative_intensity": null, "raman_active": true, "kinetic_energy": "Zn 64%, Sb 29%", "motion": "shifts ZnN groups"}, {"frequency_cm-1": 174, "symmetry": "Au (∥ b)", "relative_intensity": 13, "raman_active": false, "kinetic_energy": "Zn 73%, Sb 26%", "motion": "shifts ZnN groups"}, {"frequency_cm-1": 189, "symmetry": "Ag", "relative_intensity": null, "raman_active": true, "kinetic_energy": "Zn 67%, Sb 18%", "motion": "shifts ZnN groups"}, {"frequency_cm-1": 201, "symmetry": "Bu (⊥ b)", "relative_intensity": 1, "raman_active": false, "kinetic_energy": "Zn 69%, Sb 15%", "motion": "shifts ZnN groups"}, {"frequency_cm-1": 207, "symmetry": "Au (∥ b)", "relative_intensity": 64, "raman_active": false, "kinetic_energy": "N 95%", "motion": "turns ZnN groups"}, {"frequency_cm-1": 215, "symmetry": "Bg", "relative_intensity": null, "raman_active": true, "kinetic_energy": "N 94%", "motion": "turns ZnN groups"}, {"frequency_cm-1": 255, "symmetry": "Bu (⊥ b)", "relative_intensity": 40, "raman_active": false, "kinetic_energy": "N 94%", "motion": "turns ZnN groups"}, {"frequency_cm-1": 257, "symmetry": "Ag", "relative_intensity": null, "raman_active": true, "kinetic_energy": "N 91%", "motion": "turns ZnN groups"}, {"frequency_cm-1": 556, "symmetry": "Bu (⊥ b)", "relative_intensity": 100, "raman_active": false, "kinetic_energy": "N 89%", "motion": "stretches Zn–N"}, {"frequency_cm-1": 566, "symmetry": "Ag", "relative_intensity": null, "raman_active": true, "kinetic_energy": "N 89%", "motion": "stretches Zn–N"}]}, "structure": {"cell": {"a": 7.335, "b": 4.35, "c": 9.362, "beta": 108.84}, "sites": [["Ba", "2e", 0.1893, 0.25, 0.3709], ["Ba", "2e", 0.201, 0.25, 0.9654], ["Zn", "2e", 0.5541, 0.25, 0.7582], ["Sb", "2e", 0.6644, 0.25, 0.3005], ["N", "2e", 0.8281, 0.25, 0.831]], "relaxed_in": "r²SCAN+rVV10", "starting_structure": "a calculated one from the Alexandria database"}, "ground_state": {"method": "r²SCAN+rVV10", "program": "dft", "energy_above_hull_meV_per_atom": 0, "magnetic_order": "none"}, "notes_on_the_results": {"notes": ["The Born charges, as means over directions and each element's atoms, are 2.71 for Ba, 1.36 for Zn, −2.97 for Sb and −3.81 for N. A line's dipole needn't follow from the mean Born charges, since their principal values run from −0.06 to 2.52 for Zn, from −3.93 to −2.37 for Sb and from −4.66 to −2.90 for N."]}, "run_times": {"this_property": ["r²SCAN+rVV10 finite-difference Γ-point phonons with their ground state (10 atoms, 140 k-points): 2.2 min on 16 vCPUs (AMD EPYC).", "r²SCAN DFPT permittivity and Born charges with their ground state (10 atoms, 140 k-points, further k-points of its own for the field's response): 2.6 min on 16 vCPUs (AMD EPYC).", "Together these used 77 vCPU-minutes."]}}